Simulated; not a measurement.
{"formula": "Ag2ZnIn2", "space_group": "C2/c", "property": "relaxed structure and formation energy", "method": {"name": "r²SCAN", "program": "our DFT code", "known_error": "On alloys and other crystals with few anions or none in our tests, it missed measured formation enthalpies by 0.05 eV per atom and volumes by 1.5% on average. Its competing phases and elements may have used any of our builds. Put on one zero, their energies agreed within 0.13 meV per atom in nine of ten, but about one magnetic run in fifty ended in another state."}, "notes": ["DFT took every step of the relaxation. No distortion of lower symmetry was looked for, except any that an order of spins or orbitals brings, so the crystal may be unstable against one.", "The hull is built from a list of measured and predicted phases of these elements, in the same method. Most of those were relaxed by a learned potential and then loosely by DFT, which in a few left the potential's cell as it was.", "In our tests the cohesive energies of 22 transition metals missed by 0.4 eV per atom on average, and a compound carries its elements' errors in proportion.", "The states at the Fermi level are averaged over about 0.1 eV.", "The formation energy is relative to fcc Ag, hcp Zn and tetragonal In.", "Our list of phases has no other structure of this formula, so none was compared."], "caution": "Some of these results are doubtful; see the notes after them.", "values": {"formation_energy_eV_per_atom": 0.015, "energy_above_hull_meV_per_atom": 75, "cohesive_energy_eV_per_atom": 2.39, "band_gap_eV": 0.0, "states_at_fermi_level_per_eV_per_atom": 0.3, "unenhanced_sommerfeld_coefficient_mJ_per_K2_per_mol_of_atoms": 0.71, "density_g_per_cm3": 8.6, "volume_Å3_per_atom": 19.72, "magnetic_order": "none", "dimensions_of_bonding": 3, "is_polar": false, "nearest_neighbours_Å": {"Ag–Zn": 2.69, "Zn–In": 2.88}, "neighbours": {"Ag": "2 Zn at 2.69 and 2.73 Å, 2 Ag at 2.85 and 2.87 Å and 6 In at 2.90 to 3.15 Å", "Zn": "4 Ag (2 at 2.69 and 2 at 2.73 Å) and 6 In (2 at 2.88, 2 at 2.99 and 2 at 3.34 Å)", "In": "3 Zn (1 at 2.88, 1 at 2.99 and 1 at 3.34 Å), 6 Ag at 2.90 to 3.15 Å and 4 In (1 at 3.34, 2 at 3.51 and 1 at 3.58 Å)"}, "lowest_mixture_of_other_formulas": [{"formula": "AgIn2", "space_group": "Fm-3m", "share_of_atoms": 0.583, "formation_energy_eV_per_atom": -0.066, "structure_is_by_analogy": true}, {"formula": "Ag6Zn7", "space_group": "R-3m", "share_of_atoms": 0.371, "formation_energy_eV_per_atom": -0.052, "structure_is_from": "Alexandria"}, {"formula": "Ag3In", "space_group": "Pmmn", "share_of_atoms": 0.046, "formation_energy_eV_per_atom": -0.054, "structure_is_by_analogy": true}], "energy_above_that_mixture_meV_per_atom": 75, "lower_form_from_a_second_start": {"space_group": "C2/c", "cell": {"a": 9.454, "b": 6.191, "c": 7.197, "beta": 109.77}, "sites": [["Ag", "8f", 0.1052, 0.1516, 0.4547], ["Zn", "4e", 0, 0.7778, 0.25], ["In", "8f", 0.1695, 0.3986, 0.1398]]}}, "structure": {"cell": {"a": 9.884, "b": 5.572, "c": 7.391, "beta": 104.32}, "sites": [["Ag", "8f", 0.1198, 0.1273, 0.4729], ["Zn", "4e", 0, 0.7543, 0.25], ["In", "8f", 0.1582, 0.3716, 0.1382]], "relaxed_in": "r²SCAN", "before_relaxation": {"source": "a calculated one from the Alexandria database", "space_group": "C2/c", "cell": {"a": 10.249, "b": 5.551, "c": 7.399, "beta": 102.34}, "sites": [["Ag", "8f", 0.1229, 0.123, 0.4759], ["Zn", "4e", 0, 0.7565, 0.25], ["In", "8f", 0.1554, 0.3731, 0.1377]]}}, "repeats": [{"of": "relaxation and ground state", "report": ["VASP relaxed Ag₂ZnIn₂ again in r²SCAN, from our DFT code's structure but with its own starting spins, with VASP's own PAW files and energies of the elements. Our DFT code's values are in brackets.", "It has space group C2/c, with a = 9.417 Å (9.884 Å), b = 6.171 Å (5.572 Å), c = 7.278 Å (7.391 Å), β = 110.43° (104.32°), and no atom shifted by more than 0.215 Å within the cell.", "Formation energy: 0.007 eV per atom (0.015).", "Volume: 19.82 Å³ per atom (19.72).", "Gap: 0.00 eV (0.00)."], "run_times": {"this_calculation": ["The learned potential PET-OMat, finite-difference Hessian to precondition DFT's relaxation, 3 runs (10 atoms): 9 to 12 s each on 4 vCPUs (Intel Xeon), summing to 32 s."]}}], "notes_on_the_results": {"notes": ["Started from a learned potential's guess instead, DFT relaxes the crystal into another form, with space group C2/c and 19.82 Å³ per atom, which is 8 meV per atom lower, and which the energy above the hull doesn't count.", "Neighbours in that form: Ag has 2 Zn at 2.67 and 2.74 Å, 3 Ag (1 at 2.86, 1 at 2.94 and 1 at 2.96 Å) and 5 In at 2.89 to 3.06 Å. Zn has 4 Ag (2 at 2.67 and 2 at 2.74 Å) and 6 In (2 at 2.93, 2 at 3.05 and 2 at 3.09 Å). In has 5 Ag at 2.89 to 3.06 Å, 3 Zn (1 at 2.93, 1 at 3.05 and 1 at 3.09 Å) and 4 In (1 at 3.40, 1 at 3.44 and 2 at 3.58 Å).", "The other values and the later notes are of the crystal, and not of that form.", "The AgIn₂ in the mixture lies 19 meV per atom below a measured form, which is in space group I4/mcm (COD 1509415).", "No lower state came from starting with parallel spins."]}, "run_times": {"relaxation_and_ground_state": ["The learned potential PET-MAD, first guess at the structure, which DFT may not use (10 atoms): 14 s on 4 vCPUs (AMD EPYC).", "Our DFT code, r²SCAN single point, 4 runs (10 atoms): from 12 s (48 k-points, spin-polarised) to 14 s (192 k-points, light settings) on 4 vCPUs (AMD EPYC), summing to 53 s.", "Our DFT code, r²SCAN single point, 6 runs (10 atoms): from 7 s (192 k-points, spin-polarised, light settings) to 26 s (180 k-points, spin-polarised, light settings) on 16 vCPUs, summing to 80 s.", "Our DFT code, r²SCAN relaxation, 5 runs (10 atoms): from 7 s (72 k-points, 4 steps) to 1.9 min (486 k-points, 7 steps) on 16 vCPUs, summing to 2.9 min.", "Our DFT code, r²SCAN single point with band energies (10 atoms, 245 k-points, bands at 320 k-points): 14 s on 16 vCPUs (AMD EPYC).", "Together these used 76 vCPU-minutes."]}}